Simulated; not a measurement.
{"formula": "BaC2S2O6F6", "space_group": "C2/c", "property": "relaxed structure and formation energy", "method": {"name": "r²SCAN+rVV10", "program": "dft", "known_error": "On layered crystals in our tests, it missed measured formation enthalpies by 0.08 eV per atom and volumes by 1.9% on average; but in 131 F-rich crystals, r²SCAN+rVV10, mostly without a U, made every volume smaller than the measured one, by 6% on average. Its competing phases and elements may have used one too. Put on one zero, their energies agreed within 0.13 meV per atom in nine of ten, but about one magnetic run in fifty ended in another state."}, "notes": ["A learned potential took the relaxation's first steps, and DFT finished it. No distortion of lower symmetry was looked for, except any that an order of spins or orbitals brings, so the crystal may be unstable against one.", "The hull is built from a list of measured and predicted phases of these elements, in the same method. Most of those were relaxed by a learned potential and then loosely by DFT, which in a few left the potential's cell as it was.", "A label such as O1 counts that element's sites, in the structure's order.", "Our list of phases has no other structure of this formula, so none was compared.", "The gap in r²SCAN+rVV10 is typically 20 to 30% too narrow, by our tests."], "caution": "Some of these results are doubtful; see the notes after them.", "values": {"formation_energy_eV_per_atom": -1.895, "energy_above_hull_meV_per_atom": 118, "cohesive_energy_eV_per_atom": 4.61, "band_gap_eV": 7.28, "gap_is_direct": true, "least_direct_gap_eV": 7.28, "density_g_per_cm3": 3.12, "volume_Å3_per_atom": 13.63, "magnetic_order": "none", "dimensions_of_bonding": 2, "is_polar": false, "nearest_neighbours_Å": {"C–F": 1.33, "S–O": 1.44, "Ba–O": 2.75}, "neighbours": {"Ba": "10 O at 2.75 to 3.02 Å", "C": "3 F (2 at 1.33 and 1 at 1.34 Å) and 1 S at 1.84 Å", "S": "3 O (1 at 1.44, 1 at 1.46 and 1 at 1.47 Å) and 1 C at 1.84 Å", "O1 and O2": "1 S at 1.46 to 1.47 Å and 2 Ba at 2.75 to 3.02 Å", "O3": "1 S at 1.44 Å and 1 Ba at 2.85 Å", "F1, F2 and F3": "1 C at 1.33 to 1.34 Å"}, "lowest_mixture_of_other_formulas": [{"formula": "CF4", "space_group": "C2/c", "share_of_atoms": 0.368, "formation_energy_eV_per_atom": -2.036, "structure_is_from": "the Materials Project"}, {"formula": "BaSO4", "space_group": "Pnma", "share_of_atoms": 0.353, "formation_energy_eV_per_atom": -2.515, "structure_is_from": "the Materials Project"}, {"formula": "CO2", "space_group": "Pa-3", "share_of_atoms": 0.132, "formation_energy_eV_per_atom": -1.384, "structure_is_from": "the Materials Project"}, {"formula": "SOF2", "space_group": "P2_1/c", "share_of_atoms": 0.118, "formation_energy_eV_per_atom": -1.651, "structure_is_from": "the Materials Project"}, {"formula": "S", "share_of_atoms": 0.029}], "energy_above_that_mixture_meV_per_atom": 118}, "measured": ["Measured at an unlisted temperature: a = 22.161 Å, b = 4.908 Å, c = 9.695 Å and β = 105.11° (Dinnebier et al., Acta Crystallographica B, 2006; COD 2100510). The relaxed volume is 9.0% smaller. In the measured cell, the relaxed fractional coordinates put the farthest atom 0.64 Å from its measured place.", "Measured: volume 14.97 Å³/atom (diffraction)."], "structure": {"cell": {"a": 21.574, "b": 4.755, "c": 9.532, "beta": 108.65}, "sites": [["Ba", "4e", 0, 0.0568, 0.25], ["C", "8f", 0.1706, 0.3321, 0.5618], ["S", "8f", 0.0896, 0.4883, 0.5377], ["O", "8f", 0.05, 0.2455, 0.5509], ["O", "8f", 0.0695, 0.4091, 0.885], ["O", "8f", 0.0992, 0.3003, 0.1509], ["F", "8f", 0.1622, 0.1147, 0.4681], ["F", "8f", 0.1976, 0.2405, 0.6994], ["F", "8f", 0.2098, 0.4807, 0.0301]], "relaxed_in": "r²SCAN+rVV10", "before_relaxation": {"source": "a measured one from the Crystallography Open Database", "space_group": "C2/c", "cell": {"a": 22.161, "b": 4.908, "c": 9.695, "beta": 105.11}, "sites": [["Ba", "4e", 0, 0.0314, 0.25], ["C", "8f", 0.171, 0.3976, 0.56], ["S", "8f", 0.0903, 0.497, 0.5358], ["O", "8f", 0.0533, 0.2567, 0.5385], ["O", "8f", 0.0688, 0.379, 0.898], ["O", "8f", 0.0869, 0.315, 0.1486], ["F", "8f", 0.1742, 0.228, 0.4575], ["F", "8f", 0.1909, 0.2812, 0.6855], ["F", "8f", 0.2063, 0.3888, 0.0554]]}}, "notes_on_the_results": {"notes": ["The crystal's relaxation moved far from the starting structure.", "Its volume ends 9% smaller than in the measured structure from which it began. The calculation leaves out thermal and zero-point expansion.", "Through its 10 O, Ba shares edges with 4 Ba and 2 S, and corners with 6 S. Through its 3 F, C shares no corner. Through its 3 O, S shares an edge with 1 Ba, and corners with 3 Ba.", "The strongest bonds, judged by their lengths, form layers, and the shortest contact between those is F–F at 2.83 Å.", "The formation energy is relative to bcc Ba, graphite, orthorhombic S₈, O₂ molecules and F₂ molecules.", "No moments survive from a start with parallel spins.", "The band gap is direct, at a point near k = (0, 0.05, 0). The valence bands are as high at the zone-boundary point k = (1, 0, 0), to within 0.01 eV. Here k is in the reciprocal axes of the conventional cell."]}, "run_times": {"relaxation_and_ground_state": ["The learned potential PET-MAD, first guess at the structure, which DFT may not use (34 atoms): 14 s on 4 vCPUs (AMD EPYC).", "r²SCAN+rVV10 single point (34 atoms, 24 k-points, spin-polarised): 11 s on 16 vCPUs (AMD EPYC).", "r²SCAN+rVV10 relaxation, 2 runs (34 atoms): 16 s (96 k-points, 2 steps) and 22 s (24 k-points, 12 steps) on 16 vCPUs (AMD EPYC).", "r²SCAN+rVV10 single point with band energies, 3 runs (34 atoms, 24 k-points): from 9 s (bands at 22 k-points) to 24 s (bands at 74 k-points) on 16 vCPUs (AMD EPYC), summing to 43 s.", "Together these used 25 vCPU-minutes."]}}